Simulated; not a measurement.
{"formula": "Ni2Ru2Rh7", "space_group": "P-1", "property": "plasma frequency and Fermi velocity", "method": {"name": "r²SCAN", "program": "The DFT code and BoltzTraP2 26.3.1", "known_error": "In our tests on 28 metals, its plasma frequencies missed the measured ones by 13% in the median and were mostly too high, most of all in the magnets Fe and FeSn, at 1.7 and 2.6 times the measured."}, "notes": ["BoltzTraP2 interpolated the bands from 16122 irreducible k-points. The sums over the Fermi surface are at 300 K, without spin–orbit coupling. The plasma frequency is Drude's, unscreened. All electrons are taken to have one mean free path λ, which isn't calculated. Correlations that make electrons heavier are left out.", "These are the figures of the magnetic order that is given, and can change much with that order.", "The remaining notes are on the crystal's structure and ground state.", "r²SCAN can give a metal moments that are too large, or that the real one lacks, and can choose the wrong order."], "caution": "Some of these results are doubtful; see the notes after them.", "structure": {"cell": {"a": 4.587, "b": 5.919, "c": 5.945, "alpha": 107.24, "beta": 97.43, "gamma": 105.07}, "sites": [["Ni", "2i", 0.088, 0.3658, 0.8229], ["Ru", "2i", 0.3705, 0.4597, 0.2784], ["Rh", "1a", 0, 0, 0], ["Rh", "2i", 0.1798, 0.7212, 0.6405], ["Rh", "2i", 0.2707, 0.0946, 0.4594], ["Rh", "2i", 0.453, 0.8082, 0.09]], "relaxed_in": "r²SCAN", "starting_structure": "a calculated one from the Alexandria database"}, "values": {"plasma_frequency_eV": 4.33, "rms_fermi_velocity_1e5_m_per_s": 2.88, "resistivity_times_mean_free_path_1e-16_ohm_m2": 8.4, "lowest_plasma_frequency_eV": 4.0, "highest_plasma_frequency_eV": 4.64, "resistivity_times_mean_free_path_along_best_axis_1e-16_ohm_m2": 7.35, "resistivity_times_mean_free_path_along_worst_axis_1e-16_ohm_m2": 9.72, "spin_polarisation_of_current_percent": -26}, "ground_state": {"method": "r²SCAN", "program": "dft", "energy_above_hull_meV_per_atom": 49, "magnetic_order": "ferromagnetic", "kind_of_order_is_decided_in_this_method": false}, "notes_on_the_results": {"notes": ["The plasma frequency is 4.64 eV at 18° from [1−10], 4.31 at 10° from [110] and 4.00 at 19° from the normal to the ab plane, with a root mean square of 4.33.", "The resistivity times λ is 7.35 × 10⁻¹⁶ Ω m² at 19° from [1−1−1], 8.48 at 5° from [110] and 9.72 at 17° from the normal to the ab plane, with a harmonic mean of 8.40.", "The mean plasma frequency is 2.64 eV for the majority spin and 3.43 eV for the minority spin, which add in squares. In these sums the two spins have 0.55 and 0.59 states per eV and atom, with root-mean-square velocities of 2.53 and 3.17 × 10⁵ m/s. With one relaxation time, the current's spin polarisation is 26%, in favour of the minority spin.", "These figures aren't quite converged: between the two densest k-meshes that were used, the lowest, the middle and the highest plasma frequency differ by 0.17, 0.15 and 0.15 eV, and their root mean square by 4%.", "The remaining notes are on the crystal's structure and ground state.", "The magnetic order is undecided, since the lowest states are too close to rank with confidence."]}, "run_times": {"this_property": ["r²SCAN single point with band energies, 65 runs (11 atoms, 672 k-points, spin-polarised): from 40 s (bands at 414 k-points) to 3.8 min (bands at 401 k-points) on 16 vCPUs, summing to 2.1 h.", "BoltzTraP2, band interpolation and Boltzmann transport, 3 runs (11 atoms): from 7 s (23 bands, 246 irreducible k-points) to 24 s (24 bands, 1,964 irreducible k-points) on 4 vCPUs (AMD EPYC), summing to 40 s.", "BoltzTraP2, band interpolation and Boltzmann transport, 2 runs (11 atoms, 24 bands): 78 s (5,604 irreducible k-points) and 15 min (16,122 irreducible k-points) on 32 vCPUs (Intel Xeon).", "Together these used 42 vCPU-hours."]}}